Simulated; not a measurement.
{"fragment": "HI", "formula": "HI", "covered_by": "Si*, 15 in the cell, or 9.8 a nm²", "face": "NbSi₂(10-12)", "about": "Part of a network of reactions for the thermal atomic layer deposition of NbSi2 on itself. The slab was cut from the crystal at rev-vdW-DF2's lattice (a = 4.810, c = 6.607 Å), and is 7.6 Å thick, with its lowest 52% of atoms held and Si outermost. In rev-vdW-DF2 it had the lowest surface energy, by only 1 to 3%, of 24 endings of 6 low-index faces that aren't polar, each in its smallest cell, at chemical potentials midway between those of the film's equilibria with its two neighbouring solids. In rev-vdW-DF2's tests of this slab with Cl, CO and an adatom, a finer k-mesh than the energies' moved an energy of adsorption by up to 0.006 eV (0.5%), a wider cell (where the site was the same) by 0.01 eV (1.0%), and more held layers by 0.03 eV (2.5%), where the percentages are of those energies' mean size.", "method": "Plane-wave PAW DFT in our DFT code. rev-vdW-DF2 made the structures and vibrations, from starts that learned potentials proposed, and r²SCAN+rVV10, optB88-vdW and RPBE are single points on those structures. optB88-vdW is close kin to rev-vdW-DF2, so their agreement shows little. RPBE has no dispersion, so it binds large fragments too weakly, to the slab and to each other. A star marks what is adsorbed. Energies are electronic, with no zero-point energy unless they say so. PET-MAD ran with D3 dispersion. The slab is Nb27Si60, with its lowest 45 atoms held, in a cell of 1.53 nm² by 25 Å, with a dipole correction. Its k-mesh is 2×2 shifted for structures and 3×3 shifted for energies, which are extrapolated from a Gaussian smearing of 0.2 eV. Each energy had a search for lower electronic states. rev-vdW-DF2's also tested for a magnet, and the other methods have spin only where it found one. In a bond or a structure the slab's atoms are marked (s) and the layer's (l), and z is from the slab's highest atom under the layer alone. Atoms count as bonded within 1.22 times the sum of their covalent radii plus 0.1 Å, and hollows of different stacking aren't told apart. Wavenumbers are with the slab held still, so by the reduced mass the stretch of a bond to one of its atoms is too low, by up to about half where that atom is much the lighter. The layer is held still too, so the stretch of a heavy atom's bond to one of its light atoms can be several times too low. The layer serves as the surface. Its atoms stay near their places in the lowest arrangement found in which all touch the slab, and none of the slab's moves by over about 1.8 Å. Each energy is taken against that layer alone. Whatever the equation names is added to the whole layer. Whether such a layer would form, or last at a process's temperature, isn't tested here.", "the_layer_alone_in_rev-vdW-DF2": {"copies_by_their_bonds": {"Si to 1 Nb and 1 Si": 6, "Si to 1 Nb and 2 Si": 4, "Si to 2 Nb and 3 Si": 2, "Si to 2 Nb and 1 Si": 1, "Si to 2 Nb and 2 Si": 1, "Si to 1 Nb and 3 Si": 1}, "contacts_of_bonding_length_between_copies": {"Si–Si": 16}, "it_rebuilds_the_face": "It moves atoms of the slab by up to about 0.8 Å."}, "known_errors": ["Against 9 binding energies of H, O and small molecules on Ru, Rh and Ir, derived from measurements, the mean absolute error was 0.33 eV (29% of the mean size) in rev-vdW-DF2, 0.49 (43%) in r²SCAN+rVV10, 0.33 (29%) in optB88-vdW and 0.29 (25%) in RPBE. In rev-vdW-DF2, all of them were too strong. RPBE's error is mostly that of NH₃ and two alkanes, which it binds too weakly or not at all. In rev-vdW-DF2, 7 differences between them of over 0.2 eV (0.61 on average) were 25% off, and 100% had the right sign. So rev-vdW-DF2 missed our pass mark (0.2 eV and 25%, with differences under 50% off and 85% right in sign). Trends between faces are barely tested. No measured case had a halogen, a precursor or a large ligand, or was on Mo or a compound.", "That check is of clean faces. Among spectators only two values were checked, water's binding among O on Ru and CO's barrier to burning among O on Rh (with 0.44 of a layer, against the measured 0.5), and the mean absolute error was 0.18 eV (20% of the mean size) in rev-vdW-DF2, 0.33 (37%) in r²SCAN+rVV10, 0.18 (21%) in optB88-vdW and 0.27 (30%) in RPBE. These are too few for a pass.", "A lower arrangement may exist. A fragment that is no step's reactant has seldom had such a start.", "Of 161 random states and tops on covered faces, a search twice as long from another seed found one lower by over 0.1 eV for 29 (18%), by 1.12 eV at most, and only a higher one for 25. It found one for 1 of the 2 that had none.", "In 14 random cases with no spin in the narrower cells, VASP's r²SCAN+rVV10 gave the saddles' heights over their two ends within 0.008 eV of this program's on average (1.0% of their mean size), and 0.04 eV at worst."], "search": "The learned potential PET-MAD relaxed 32 starts, and then 16 changes to the lowest. Another learned potential relaxed the lowest again, with more starts. DFT relaxed 5 of the proposed structures.", "reaction": "HI(g) → HI*", "its_energy_eV": {"covered": {"rev-vdW-DF2": -0.33, "r²SCAN+rVV10": -0.34, "optB88-vdW": -0.39, "RPBE": 0.15, "range": "0.54 eV, 179% of their mean size (0.06 eV without RPBE)", "signs": "differ, but only by RPBE's"}, "clean": {"rev-vdW-DF2": -0.38, "r²SCAN+rVV10": -0.39, "optB88-vdW": -0.38, "RPBE": 0.09}}, "rise_from_the_clean_face_eV": {"rev-vdW-DF2": 0.04, "r²SCAN+rVV10": 0.05, "optB88-vdW": -0.01, "RPBE": 0.06, "range": "0.07 eV, of values near zero (0.06 eV without RPBE)", "signs": "too near zero to tell"}, "in_rev-vdW-DF2": {"bonded": "no bond to the slab", "bonded_on_the_clean_face": "I to 1 Nb", "bonds_to_the_slab_Å": "none, and the nearest contact is 3.43 Å", "own_bonds_Å": {"I1–H2": 1.65}, "bader_charge_e": -0.02, "bader_charges_e": {"I1": 0.06, "H2": -0.08}, "work_function_eV": {"the_layer_alone": 4.77, "with_it": 4.73}, "wavenumbers_cm-1": "21 28 32 241 244 2090", "structure_Å": "I1 0.00 0.00 3.55; H2 0.68 -1.42 4.04"}, "notes": ["HI* is bound differently on the clean face (I to 1 Nb), so the two faces' values are of unlike states."], "doubts": ["Some of these results are doubtful; see the notes after them."], "notes_on_the_results": {"doubts": ["In rev-vdW-DF2 2 of 5 starts of HI* didn't stay as they were. The lowest of those became H* + I*, 0.94 eV below the given state, which may be short-lived."]}, "run_times": ["a search for a fragment's layers with the learned potential PET-MAD (120 atoms): 4,608 s on 16 vCPUs (AMD EPYC).", "anneals by molecular dynamics, and relaxations with a learned potential, and not DFT (102 atoms): 87 s on one shared H100.", "relaxations with a learned potential, and not DFT, 2 runs (102 to 104 atoms): 1 to 9 s each on one shared H100.", "rev-vdW-DF2 relaxation of a slab in our DFT code, 9 runs (102 to 104 atoms): 68 to 337 s each on 16 vCPUs (AMD EPYC, Intel Xeon).", "rev-vdW-DF2 single point on a slab in our DFT code, with a search for lower electronic states, 3 runs (102 to 104 atoms): 35 to 287 s each on 16 vCPUs (AMD EPYC).", "a search for a fragment's poses with the learned potential PET-MAD (104 atoms): 222 s on 16 vCPUs (Intel Xeon).", "r²SCAN+rVV10 single point on a slab in our DFT code, with a search for lower electronic states, 2 runs (102 to 104 atoms): 131 to 137 s each on 16 vCPUs (AMD EPYC).", "optB88-vdW single point on a slab in our DFT code, with a search for lower electronic states, 2 runs (102 to 104 atoms): 40 to 63 s each on 16 vCPUs (AMD EPYC, Intel Xeon).", "RPBE single point on a slab in our DFT code, with a search for lower electronic states, 2 runs (102 to 104 atoms): 26 to 40 s each on 16 vCPUs (AMD EPYC).", "rev-vdW-DF2 force constants of an adsorbate by finite differences in our DFT code (104 atoms): 232 s on 16 vCPUs (Intel Xeon)."]}